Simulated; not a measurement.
{"formula": "CaCuPtO4", "space_group": "Imma", "property": "Bader charges", "method": {"name": "r²SCAN+U (U = 3 eV on Cu), with Bader's analysis of the density", "program": "our DFT code", "known_error": "In our tests on over 100 crystals, our DFT code's and VASP's mean charges of an element differed by 0.01 e in the median, and by about 0.3 e at most, in perchlorates, where our DFT code's match a calculation with all the electrons."}, "notes": ["Sites are numbered by element in the order of the structure's list, and are given only where an element's atoms differ by 0.05 e or more.", "A Bader charge is not an oxidation state: in a salt it's usually smaller, and in an alloy it also counts how the atoms share the space.", "Our own script averages the atoms' charges, and gives any maximum of the density on a bond between two like atoms of a non-metal or metalloid to those atoms.", "The values leave out spin–orbit coupling.", "The remaining notes are on the crystal's structure and ground state.", "In our tests on ten oxides and oxychlorides of divalent Cu, the gap in r²SCAN with a U missed measured ones by 0.4 eV on average, and was from 1.0 too narrow to 0.4 too wide.", "r²SCAN+U can choose the wrong magnetic order, or give one to a crystal that really has none.", "Where Cu is beyond divalent, the gap and the moments can be false: r²SCAN with a U gave both to LaCuO₃, whose films are paramagnetic metals (Wang et al., arXiv:2504.07369, 2025)."], "values": {"mean_charges_e": {"Ca": 1.58, "Cu": 1.18, "Pt": 1.6, "O": -1.09}, "charges_of_unlike_sites_e": {"O1": -1.13, "O2": -1.05}, "mean_basin_volumes_Å3": {"Ca": 13.4, "Cu": 10.4, "Pt": 12.9, "O": 13.0}}, "structure": {"cell": {"a": 5.949, "b": 6.248, "c": 9.541}, "sites": [["Ca", "4e", 0, 0.25, 0.6545], ["Cu", "4c", 0.25, 0.25, 0.25], ["Pt", "4a", 0, 0, 0], ["O", "8h", 0, 0.0407, 0.2111], ["O", "8i", 0.215, 0.25, 0.9914]], "relaxed_in": "r²SCAN+U (U = 3 eV on Cu)", "starting_structure": "a calculated one from the Alexandria database"}, "ground_state": {"method": "r²SCAN+U", "program": "our DFT code", "energy_above_hull_meV_per_atom": 75, "magnetic_order": "antiferromagnetic"}, "run_times": {"this_property": ["Our DFT code, r²SCAN+U single point with Bader charges (28 atoms, 128 k-points, spin-polarised): 80 s on 16 vCPUs (AMD EPYC)."]}}